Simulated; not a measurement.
{"formula": "GaVF6", "space_group": "R-3", "property": "band gap and magnetic moments under pressure", "method": {"name": "r²SCAN+U (U = 1 eV on V), from cells of slightly less and more volume with the shape and atoms relaxed, at 0 K", "program": "dft", "known_error": "In our tests of r²SCAN on nine mostly stiff crystals without moments, the gap's dE/d ln V was on average 1.0 eV from the measured one and its dE/dP 7 meV per GPa, though a soft crystal's error per GPa can be many times that, and those tests say nothing of a magnet's slopes."}, "notes": ["The remaining notes are on the crystal's structure and ground state.", "In our tests on five chlorides and bromides, the gap in r²SCAN with a U was up to 1.5 eV too narrow. We have tested no fluoride, whose gap may be several eV too narrow.", "r²SCAN+U can choose the wrong magnetic order, or give one to a crystal that really has none."], "caution": "Some of these results are doubtful; see the notes after them.", "structure": {"cell": {"a": 5.007, "c": 13.29}, "sites": [["Ga", "3a", 0, 0, 0], ["V", "3b", 0, 0, 0.5], ["F", "18f", 0.005, 0.3834, 0.7486]], "relaxed_in": "r²SCAN+U (U = 1 eV on V)", "starting_structure": "a calculated one from the Alexandria database"}, "values": {"gap_slope_with_pressure_meV_per_GPa": 7.4, "gap_slope_with_log_volume_eV": -0.23, "least_direct_gap_slope_with_log_volume_eV": 0.12, "log_moment_slope_with_log_volume": -0.01, "hydrostatic_bulk_modulus_GPa": 31.4}, "ground_state": {"method": "r²SCAN+U", "program": "dft", "energy_above_hull_meV_per_atom": 0, "band_gap_eV": 1.88, "magnetic_order": "ferromagnetic", "kind_of_order_is_decided_in_this_method": false}, "notes_on_the_results": {"notes": ["With 2% less and more volume (steps of 0.02 in ln V), and the shape and atoms relaxed, in the same magnetic order, the pressure changes by +0.66 and −0.60 GPa, which is a bulk modulus of 31.4 GPa. Each 1% of volume changes a by 0.52% and c by −0.04%.", "The r²SCAN+U gap changes by +5 meV when squeezed and by −5 meV when stretched, so dE/d ln V is −0.23 eV and dE/dP is 7.4 meV per GPa.", "The least direct gap changes by −2 meV when squeezed and by +2 meV when stretched, so its dE/d ln V is 0.12 eV and its dE/dP is −3.9 meV per GPa.", "The integral of the spin density's size, which is 0.26 μB per atom, changes by +0.01% when squeezed and by −0.01% when stretched, so d ln m/d ln V is −0.01. The net moment doesn't change.", "A slope of under 1 eV in the volume is within the method's error, so even its sign is unsure.", "The remaining notes are on the crystal's structure and ground state.", "The magnetic order is undecided, since the lowest states are too close to rank with confidence."]}, "run_times": {"this_property": ["r²SCAN+U relaxation in a fixed cell, 5 runs (8 atoms, 432 k-points, spin-polarised): from 8 s (1 step) to 23 s (4 steps) on 16 vCPUs (AMD EPYC), summing to 69 s.", "r²SCAN+U single point with band energies, 3 runs (8 atoms, 432 k-points, spin-polarised): from 7 s (bands at 41 k-points) to 10 s (bands at 42 k-points) on 16 vCPUs (AMD EPYC), summing to 26 s.", "Together these used 25 vCPU-minutes."]}}